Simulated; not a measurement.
{"formula": "Y3CoGa", "space_group": "C2/m", "property": "magnetic moments under pressure", "method": {"name": "r²SCAN, from cells of slightly less and more volume with the shape and atoms relaxed, at 0 K", "program": "dft", "known_error": "In our tests of r²SCAN on three strongly magnetic metals, the net moment's fall with pressure was within 12% of the measured one in two of them, but three times too small in YFe₂, and in 29 crystals whose d ln m/d ln V was 1 or more, another meta-GGA found no magnetic order in half, and typically differed by a factor of two in the rest."}, "notes": ["The remaining notes are on the crystal's structure and ground state.", "r²SCAN puts the magnetic metals Cr, Fe and Co too low in energy beside many of their compounds, so one that has been made can seem unstable, most of all where that element is among its competing phases.", "r²SCAN can give a metal moments that are too large, or that the real one lacks, and can choose the wrong order."], "caution": "Some of these results are doubtful; see the notes after them.", "values": {"log_moment_slope_with_log_volume": 3.19, "hydrostatic_bulk_modulus_GPa": 52.4}, "structure": {"cell": {"a": 10.065, "b": 6.299, "c": 8.437, "beta": 114.98}, "sites": [["Y", "4i", 0.0087, 0, 0.2286], ["Y", "4i", 0.2997, 0, 0.6634], ["Y", "4i", 0.3128, 0, 0.1432], ["Co", "4g", 0, 0.3213, 0], ["Ga", "4h", 0, 0.2951, 0.5]], "relaxed_in": "r²SCAN", "starting_structure": "a calculated one from the Alexandria database"}, "ground_state": {"method": "r²SCAN", "program": "dft", "energy_above_hull_meV_per_atom": 93, "magnetic_order": "antiferromagnetic"}, "notes_on_the_results": {"notes": ["With 2% less and more volume (steps of 0.02 in ln V), and the shape and atoms relaxed, in the same magnetic order, the pressure changes by +1.09 and −1.01 GPa, which is a bulk modulus of 52.4 GPa. Each 1% of volume changes a by 0.50%, b by 0.32% and c by 0.11%, and the angles too.", "The integral of the spin density's size, which is 0.46 μB per atom, changes by −6.82% when squeezed and by +5.93% when stretched, so d ln m/d ln V is 3.19.", "Its elastic constants didn't settle whether the structure is mechanically stable, and these results are for it with its symmetry kept."]}, "run_times": {"this_property": ["r²SCAN relaxation in a fixed cell, 9 runs (20 atoms, 200 k-points, spin-polarised): from 1.9 min (1 step) to 5.6 min (4 steps) on 16 vCPUs (Intel Xeon), summing to 31 min."]}}